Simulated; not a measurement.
{"formula": "La3Te4", "space_group": "I-43d", "property": "plasma frequency and Fermi velocity", "method": {"name": "r²SCAN+rVV10", "program": "The DFT code and BoltzTraP2 26.3.1", "known_error": "In our tests on 28 metals, its plasma frequencies missed the measured ones by 13% in the median and were mostly too high, most of all in the magnets Fe and FeSn, at 1.7 and 2.6 times the measured."}, "notes": ["BoltzTraP2 interpolated the bands from 29 irreducible k-points. The sums over the Fermi surface are at 300 K, without spin–orbit coupling. The plasma frequency is Drude's, unscreened. All electrons are taken to have one mean free path λ, which isn't calculated. Correlations that make electrons heavier are left out."], "structure": {"cell": {"a": 9.657}, "sites": [["La", "12a", 0.375, 0, 0.25], ["Te", "16c", 0.0755, 0.0755, 0.0755]], "relaxed_in": "r²SCAN+rVV10", "starting_structure": "a measured one from the Crystallography Open Database"}, "values": {"plasma_frequency_eV": 2.06, "rms_fermi_velocity_1e5_m_per_s": 2.37, "resistivity_times_mean_free_path_1e-16_ohm_m2": 29.1}, "ground_state": {"method": "r²SCAN+rVV10", "program": "dft", "energy_above_hull_meV_per_atom": 1, "magnetic_order": "none"}, "notes_on_the_results": {"notes": ["On their own k-mesh, these sums have 0.93 states per eV and atom at the Fermi level."]}, "run_times": {"this_property": ["r²SCAN+rVV10 single point with band energies, 3 runs (14 atoms, 5×5×5 k-mesh): from 15 s (bands at 16 k-points) to 86 s (bands at 320 k-points) on 16 vCPUs (AMD EPYC), summing to 2.0 min.", "BoltzTraP2, band interpolation and Boltzmann transport, 2 runs (14 atoms, 6 bands): 2 s (16 irreducible k-points) and 2 s (29 irreducible k-points) on 4 vCPUs (AMD EPYC).", "Together these used 32 vCPU-minutes."]}}